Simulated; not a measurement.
{"material": "amorphous SiO₂/largely crystalline HfO₂ with an oxide layer of 75% In and 25% La", "family": "dipole layers between amorphous silica and largely crystalline hafnia", "design": {"dopant": "La", "codopant": "In", "share": 75}, "added_cations_1e14_per_cm2": {"In": 5.44, "La": 1.81}, "method": "Learned potentials made this structure. NEP89 quenched the two films, and PET-MAD relaxed them, and then, with every mass set to 25 u, melted the middle of the stack at 5000 K, held it at 3200 K for 4.5 ps, cooled it to 1400 K in 9 ps and then to 100 K, and relaxed it. r²SCAN at 500 eV (PAW, Γ point, dipole correction) then relaxed it for up to 12 steps, towards 0.12 eV/Å. Atoms tagged 0 stayed where the potentials put them, and those tagged 2 moved as one body. The undoped stacks' and crystalline oxides' values were calculated beforehand in the DFT code, with the same PAW files. A threshold shift is the vacuum step of a blank, which is the same stack with a layer of HfO₂, less this stack's.", "check_against_measurements": "This method missed its check: for six elements, differences between mean shifts were 0.32 V off, where 0.25 was allowed and predicting no change gives 0.44. That supports a large change's direction, and not its size. The other quantities are unchecked. No measured shift was compared for In.", "limits": "There is no silicon channel, gate metal or fixed charge, and the layer was put at the interface by hand. The potentials have no explicit long-range electrostatics. PET-MAD's energies favour large dipoles more than r²SCAN's do, so it probably exaggerates differences between layers. The slab's free faces can set its gap. The melt's height is fixed by an assumed volume for each oxide, which the added thickness mostly repeats.", "note": "This is one small glass. Its step scatters from glass to glass by 0.6 to 1.2 V, depending on the layer, so only the mean of many is a prediction. A state's shares are as the DFT code divides it among the atoms, and another division would give other shares.", "zero_of_the_shifts": "The blank only adds HfO₂ to HfO₂, which should shift nothing, yet its vacuum step lies 0.26 ± 0.05 V from that of the stack with no layer, for an unknown cause. So the zero of these shifts is unsure by about that much, and those from the blank were mostly more negative than the measured ones. This layer's mean shift is negative from the blank and positive from the stack with no layer, so the calculation doesn't show which way it moves a threshold.", "threshold_shift_of_all_cells_V": {"mean": -0.252, "standard_error": 0.069, "cells": 127, "mean_from_the_stack_with_no_layer": 0.016}, "r2SCAN": {"vacuum_step_hafnia_less_silica_eV": -1.683, "slab_gap_eV": 3.165, "highest_filled_state_shares": {"O": 0.91, "Si": 0.03, "Hf": 0.01, "In": 0.0, "La": 0.05}, "lowest_empty_state_shares": {"O": 0.57, "Si": 0.05, "Hf": 0.02, "In": 0.35, "La": 0.01}, "threshold_shift_V": 0.581, "largest_force_left_eV_per_angstrom": 0.112, "dopants": {"In": {"effective_coordination_number": 4.59, "oxygen_bond_angstrom": 2.107, "share_of_its_oxygens_on_Si": 0.62, "share_of_its_oxygens_on_Hf": 0.33}, "La": {"effective_coordination_number": 5.44, "oxygen_bond_angstrom": 2.407, "share_of_its_oxygens_on_Si": 0.73, "share_of_its_oxygens_on_Hf": 0.27}}, "Si_O_Si_bridges": 39, "oxygens_on_one_Si": 18, "O_O_bonds": 0}, "structure_from_the_learned_potentials": {"cell_angstrom": [10.5, 10.5, 29.0], "elements": "O Si O Si O O Si Si O Si O Si O O O O Si O O O O Si Si O O O Si O O O O O Si O O O O Si O O O O Si O O Si Si Si O O O Si O O Si O O O O O O Si Si O O O O O Si Si Si Si O O O O O Hf O Hf O Hf O O O O Hf O O O Hf O O O Hf Hf O O O O O Hf O O O Hf O O O O O Hf Hf Hf Hf Hf Hf O O Hf O O O O Hf Hf O Hf O O Hf O Hf O O O O Hf Hf Hf O O O O In La La O O O In O O In O O O O In In In O O O", "tags": "11000111100000111010100001100110101010001001010000001100100111111111110012121112111122121221121111122122122212211212212221221212222211112212121111111111111111111111", "positions_angstrom": [[9.325, 6.809, 15.438], [6.99, 1.219, 10.57], [5.775, 4.204, 5.466], [0.482, 7.724, 6.109], [7.397, 4.171, 7.476], [2.764, 3.667, 9.878], [8.763, 8.285, 14.877], [3.318, 8.036, 16.171], [4.061, 4.569, 12.687], [7.151, 4.893, 6.029], [1.87, 5.605, 8.344], [2.647, 4.184, 8.355], [4.549, 8.046, 6.367], [10.038, 4.964, 7.34], [6.989, 2.498, 9.574], [5.647, 5.915, 10.919], [5.698, 7.084, 9.82], [0.224, 9.252, 5.565], [7.23, 7.823, 9.853], [6.677, 8.81, 7.48], [5.9, 1.563, 11.715], [1.114, 0.074, 6.017], [10.056, 5.0, 5.709], [2.691, 8.866, 8.27], [0.391, 0.531, 7.385], [1.093, 3.662, 13.537], [2.074, 0.132, 14.989], [0.072, 7.45, 7.684], [1.223, 1.496, 5.236], [10.09, 5.969, 9.788], [0.473, 0.552, 11.827], [8.544, 4.627, 5.205], [2.886, 8.579, 9.894], [0.797, 4.043, 5.229], [2.954, 1.564, 12.28], [3.434, 2.932, 5.52], [6.964, 10.352, 9.738], [5.918, 7.465, 6.998], [4.088, 4.281, 7.619], [10.306, 6.548, 5.227], [5.125, 6.916, 13.317], [8.363, 1.619, 7.57], [0.286, 5.98, 8.365], [10.297, 3.11, 11.434], [2.669, 10.062, 6.071], [5.316, 5.533, 12.476], [9.507, 0.617, 8.193], [7.537, 9.067, 8.825], [5.611, 6.534, 8.29], [2.092, 7.518, 6.057], [8.942, 9.605, 8.298], [4.738, 3.371, 6.423], [8.345, 1.343, 11.574], [9.938, 1.259, 9.587], [7.131, 2.637, 7.96], [1.788, 3.089, 7.482], [9.857, 5.514, 12.692], [5.706, 2.26, 7.193], [6.842, 6.506, 6.061], [6.651, 4.818, 13.104], [4.714, 8.366, 15.454], [9.923, 1.569, 11.135], [5.68, 8.194, 14.13], [4.472, 8.119, 10.075], [2.296, 9.385, 16.102], [1.785, 7.664, 10.585], [5.677, 9.54, 13.295], [2.752, 10.002, 10.761], [2.055, 0.224, 12.021], [10.13, 3.971, 12.859], [1.808, 2.898, 5.845], [3.081, 8.616, 6.705], [0.302, 0.071, 18.168], [2.059, 8.95, 23.791], [9.113, 5.406, 20.058], [5.559, 8.947, 23.787], [3.8, 5.306, 18.268], [0.318, 6.785, 19.672], [8.972, 3.224, 13.764], [3.81, 2.55, 23.353], [9.114, 2.661, 19.924], [3.869, 1.504, 19.645], [5.446, 7.916, 19.821], [5.634, 5.413, 20.074], [3.812, 4.02, 21.962], [7.312, 4.018, 21.971], [5.638, 4.123, 18.402], [2.068, 6.506, 23.736], [0.456, 5.419, 18.108], [0.309, 4.022, 21.975], [7.309, 2.545, 23.358], [7.416, 5.448, 18.058], [5.587, 0.108, 20.121], [9.059, 6.506, 23.743], [3.766, 6.706, 19.671], [0.292, 1.481, 19.648], [5.66, 2.251, 14.428], [0.412, 8.046, 17.9], [3.688, 8.036, 17.782], [2.063, 3.698, 23.783], [7.314, 1.293, 21.772], [5.601, 9.404, 18.492], [3.818, 6.548, 21.777], [0.302, 1.296, 21.777], [2.188, 3.802, 16.281], [5.562, 5.137, 22.259], [0.307, 9.268, 21.977], [7.312, 6.546, 21.78], [5.57, 4.345, 16.341], [3.808, 9.268, 21.971], [9.058, 3.697, 23.791], [9.096, 4.055, 18.41], [2.154, 4.029, 18.373], [3.811, 7.799, 23.364], [1.984, 9.444, 18.445], [0.309, 7.801, 23.371], [9.06, 5.138, 22.267], [2.031, 0.126, 20.113], [5.561, 1.254, 23.723], [7.31, 7.798, 23.367], [3.808, 1.293, 21.771], [9.04, 0.137, 20.04], [7.312, 9.265, 21.973], [5.561, 6.504, 23.737], [8.973, 9.371, 18.157], [0.308, 2.55, 23.361], [0.33, 2.836, 18.054], [5.56, 10.382, 22.254], [0.312, 6.548, 21.785], [9.058, 8.949, 23.795], [2.058, 10.385, 22.26], [5.557, 3.696, 23.784], [7.326, 6.792, 19.592], [3.954, 2.783, 17.969], [7.376, 2.944, 18.139], [7.201, 8.158, 18.048], [2.058, 1.258, 23.728], [9.058, 10.385, 22.261], [7.362, 1.534, 19.654], [2.063, 5.138, 22.261], [0.736, 0.936, 15.251], [9.056, 1.255, 23.734], [3.821, 0.019, 18.226], [2.029, 5.388, 20.125], [0.404, 2.889, 15.663], [7.52, 5.204, 15.408], [10.169, 7.404, 11.485], [2.464, 6.796, 15.668], [5.573, 2.635, 19.887], [2.19, 9.932, 13.473], [4.103, 2.999, 15.762], [2.082, 7.941, 19.83], [9.371, 4.133, 16.311], [2.506, 3.587, 11.856], [8.939, 9.29, 16.13], [7.237, 0.147, 18.145], [9.372, 8.578, 13.447], [9.093, 7.926, 19.693], [0.581, 6.555, 16.349], [4.682, 0.788, 13.349], [7.078, 2.785, 13.048], [2.134, 2.615, 19.819], [3.409, 1.066, 15.094], [7.146, 7.77, 14.734]]}, "structure_after_r2SCAN": {"cell_angstrom": [10.5, 10.5, 29.0], "elements": "O Si O Si O O Si Si O Si O Si O O O O Si O O O O Si Si O O O Si O O O O O Si O O O O Si O O O O Si O O Si Si Si O O O Si O O Si O O O O O O Si Si O O O O O Si Si Si Si O O O O O Hf O Hf O Hf O O O O Hf O O O Hf O O O Hf Hf O O O O O Hf O O O Hf O O O O O Hf Hf Hf Hf Hf Hf O O Hf O O O O Hf Hf O Hf O O Hf O Hf O O O O Hf Hf Hf O O O O In La La O O O In O O In O O O O In In In O O O", "tags": "11000111100000111010100001100110101010001001010000001100100111111111110012121112111122121221121111122122122212211212212221221212222211112212121111111111111111111111", "positions_angstrom": [[9.847, 7.187, 15.138], [7.08, 1.235, 10.558], [5.775, 4.204, 5.466], [0.482, 7.724, 6.109], [7.397, 4.171, 7.476], [2.797, 3.678, 9.871], [9.221, 8.628, 14.632], [3.719, 8.135, 15.839], [4.454, 4.47, 12.87], [7.151, 4.893, 6.029], [1.87, 5.605, 8.344], [2.647, 4.184, 8.355], [4.549, 8.046, 6.367], [10.038, 4.964, 7.34], [7.055, 2.516, 9.57], [5.682, 5.882, 10.89], [5.74, 7.079, 9.814], [0.224, 9.252, 5.565], [7.254, 7.818, 9.842], [6.677, 8.81, 7.48], [6.032, 1.624, 11.7], [1.114, 0.074, 6.017], [10.056, 5.0, 5.709], [2.691, 8.866, 8.27], [0.391, 0.531, 7.385], [1.353, 3.782, 13.272], [2.388, 0.254, 14.8], [0.072, 7.45, 7.684], [1.223, 1.496, 5.236], [10.102, 5.976, 9.792], [0.688, 0.796, 11.797], [8.544, 4.627, 5.205], [2.972, 8.597, 9.867], [0.797, 4.043, 5.229], [3.242, 1.605, 12.129], [3.434, 2.932, 5.52], [7.002, 10.364, 9.733], [5.918, 7.465, 6.998], [4.088, 4.281, 7.619], [10.306, 6.548, 5.227], [5.758, 6.771, 13.36], [8.363, 1.619, 7.57], [0.286, 5.98, 8.365], [10.228, 3.236, 11.323], [2.669, 10.062, 6.071], [5.701, 5.416, 12.453], [9.507, 0.617, 8.193], [7.537, 9.067, 8.825], [5.611, 6.534, 8.29], [2.092, 7.518, 6.057], [8.942, 9.605, 8.298], [4.738, 3.371, 6.423], [8.469, 1.316, 11.562], [9.984, 1.244, 9.573], [7.131, 2.637, 7.96], [1.788, 3.089, 7.482], [9.917, 5.567, 12.795], [5.706, 2.26, 7.193], [6.842, 6.506, 6.061], [7.074, 4.641, 12.834], [5.117, 8.548, 15.16], [10.028, 1.656, 11.09], [6.124, 8.255, 13.903], [4.551, 8.151, 10.064], [2.734, 9.512, 15.864], [1.948, 7.632, 10.604], [5.94, 9.449, 12.869], [2.79, 10.056, 10.62], [2.244, 0.346, 11.897], [10.308, 4.027, 12.762], [1.808, 2.898, 5.845], [3.081, 8.616, 6.705], [0.974, 0.212, 17.856], [2.746, 9.086, 23.432], [9.763, 5.553, 19.714], [6.246, 9.084, 23.428], [4.496, 5.423, 17.894], [0.969, 6.955, 19.348], [9.318, 3.221, 13.808], [4.497, 2.687, 22.994], [9.796, 2.832, 19.59], [4.532, 1.622, 19.268], [6.075, 8.063, 19.404], [6.31, 5.553, 19.702], [4.499, 4.156, 21.603], [7.998, 4.155, 21.612], [6.328, 4.258, 18.002], [2.755, 6.643, 23.376], [1.163, 5.553, 17.866], [0.996, 4.159, 21.615], [7.995, 2.682, 22.998], [8.078, 5.606, 17.694], [6.267, 0.258, 19.766], [9.745, 6.642, 23.383], [4.414, 6.832, 19.304], [0.964, 1.636, 19.298], [6.12, 1.944, 14.448], [1.0, 8.162, 17.579], [4.095, 8.053, 17.432], [2.75, 3.835, 23.424], [8.0, 1.43, 21.412], [6.303, 9.587, 18.126], [4.504, 6.684, 21.418], [0.988, 1.433, 21.417], [2.796, 3.986, 15.931], [6.249, 5.273, 21.9], [0.994, 9.405, 21.618], [7.999, 6.683, 21.421], [6.262, 4.44, 15.938], [4.494, 9.404, 21.611], [9.744, 3.834, 23.432], [9.762, 4.249, 18.092], [2.836, 4.186, 18.033], [4.497, 7.935, 23.005], [2.621, 9.541, 18.145], [0.996, 7.938, 23.012], [9.746, 5.274, 21.908], [2.725, 0.286, 19.765], [6.247, 1.39, 23.364], [7.996, 7.935, 23.008], [4.495, 1.429, 21.412], [9.712, 0.296, 19.691], [7.998, 9.402, 21.614], [6.247, 6.64, 23.378], [9.659, 9.524, 17.853], [0.994, 2.686, 23.002], [0.952, 2.978, 17.677], [6.247, 10.518, 21.895], [0.998, 6.685, 21.426], [9.744, 9.086, 23.436], [2.744, 10.522, 21.901], [6.243, 3.832, 23.425], [7.969, 6.944, 19.236], [4.602, 2.896, 17.596], [8.099, 3.098, 17.755], [7.887, 8.316, 17.71], [2.744, 1.394, 23.369], [9.744, 10.522, 21.902], [8.045, 1.704, 19.299], [2.749, 5.275, 21.902], [1.056, 1.064, 15.05], [9.742, 1.391, 23.375], [4.488, 0.089, 17.876], [2.751, 5.516, 19.779], [0.989, 3.049, 15.402], [8.169, 5.466, 14.978], [10.351, 7.426, 11.452], [2.868, 6.946, 15.232], [6.247, 2.777, 19.484], [2.447, 10.008, 13.31], [4.672, 3.172, 15.401], [2.716, 8.084, 19.564], [10.204, 4.63, 15.971], [2.909, 3.639, 11.838], [9.477, 9.645, 15.84], [7.904, 0.323, 17.816], [9.666, 8.941, 13.142], [9.734, 8.073, 19.4], [1.033, 6.511, 16.004], [4.946, 0.687, 13.23], [7.454, 2.62, 13.108], [2.796, 2.757, 19.449], [3.688, 1.225, 14.86], [7.608, 8.079, 14.562]]}, "run_times": ["melt and quench of 2 cells with the learned potential PET-MAD, 64 runs (164 atoms): 2,007 to 5,425 s each on 4 vCPUs (AMD EPYC, Intel Xeon).", "r²SCAN relaxation, 127 runs (164 atoms): 134 to 1,088 s each on 16 vCPUs (AMD EPYC, Intel Xeon).", "HSE06 single point, 4 runs (164 atoms): 428 to 749 s each on 16 vCPUs (AMD EPYC)."]}